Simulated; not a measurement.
{"formula": "C6H5IO", "space_group": "P2_1/c", "property": "spin–orbit splittings at the band edges", "method": {"name": "r²SCAN with spin–orbit coupling", "program": "dft", "known_error": "In our tests on 11 semiconductors with no atom heavier than tellurium, r²SCAN's split-off energies were typically 5% under the measured ones (in Carrier and Wei, arXiv:cond-mat/0403409), while its gaps are usually too narrow, and its spin splittings have had only one test against measurement (Sakano et al., arXiv:1205.3005)."}, "notes": ["The bands, and so the gap, were made self-consistent with spin–orbit coupling, with no atom moved.", "The crystal has an inversion, which with time reversal keeps every level twofold, so no band's spins are split.", "Coordinates of k are in the reciprocal axes of the conventional cell.", "The remaining notes are on the crystal's structure and ground state.", "The gap in r²SCAN+rVV10 is typically 20 to 30% too narrow, by our tests."], "values": {"r²SCAN_gap_without_the_coupling_eV": 2.47, "r²SCAN_gap_with_the_coupling_eV": 2.46, "valence_top_at": "near k = (0.62, 0, −0.46)", "conduction_bottom_at": "Γ", "valence_spin_splitting_meV": 0, "valence_spin_splitting_coefficient_α_eV_Å": 0, "conduction_spin_splitting_meV": 0, "conduction_spin_splitting_coefficient_α_eV_Å": 0}, "structure": {"cell": {"a": 14.204, "b": 5.72, "c": 7.291, "beta": 100.33}, "sites": [["C", "4e", 0.1153, 0.1031, 0.365], ["C", "4e", 0.1172, 0.6143, 0.9515], ["C", "4e", 0.2005, 0.2163, 0.3517], ["C", "4e", 0.2042, 0.7208, 0.023], ["C", "4e", 0.2881, 0.1131, 0.4241], ["C", "4e", 0.2885, 0.6055, 1.0073], ["H", "4e", 0.0474, 0.1846, 0.3082], ["H", "4e", 0.0511, 0.7023, 0.9643], ["H", "4e", 0.2001, 0.1146, 0.7845], ["H", "4e", 0.2058, 0.6101, 0.5902], ["H", "4e", 0.3535, 0.2059, 0.4131], ["O", "4e", 0.4093, 0.5676, 0.3566], ["I", "4e", 0.4202, 0.7298, 0.6075]], "relaxed_in": "r²SCAN+rVV10", "starting_structure": "a measured one from the Crystallography Open Database"}, "ground_state": {"method": "r²SCAN+rVV10", "program": "dft", "energy_above_hull_meV_per_atom": 383, "magnetic_order": "none"}, "notes_on_the_results": {"notes": ["Without the coupling, neither edge is a threefold level that lies clear of the other bands, so no split-off energy is given.", "The remaining notes are on the crystal's structure and ground state.", "Another structure of this formula, a measured one (COD 4508672) in space group P2_12_12_1, made of separate C₆H₅OI molecules, lies 172 meV per atom below the crystal."]}, "run_times": {"this_property": ["r²SCAN single point, 2 runs (52 atoms): 8 s (18 k-points) and 14 s (64 k-points) on 16 vCPUs (AMD EPYC).", "r²SCAN single point with band energies, 2 runs (52 atoms, 18 k-points): 14 s (bands at 21 k-points) and 22 s (bands at 88 k-points) on 16 vCPUs (AMD EPYC).", "r²SCAN+SOC single point with band energies (52 atoms, 18 k-points, with a search for the band edges over many further k-points): 43 s on 16 vCPUs (AMD EPYC).", "Together these used 27 vCPU-minutes."]}}